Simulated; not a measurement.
{"formula": "In6Sn8S19", "space_group": "P1", "property": "band gap", "method": {"name": "HSE06, without phonons or spin–orbit coupling, but for the values that name the coupling", "program": "dft", "known_error": "In our tests on 27 semiconductors to which it gave under 1 eV, HSE06 missed the measured gap by 0.2 eV on average."}, "notes": ["HSE06's band edges were sought on its k-mesh, at points where the ground state's bands lie at or near their edges, and where its own levels pointed to a narrower gap. So a place that symmetry doesn't fix is usually taken from those bands, and is only rough.", "The change that spin–orbit coupling makes to the gap is from HSE06 made self-consistent with it.", "Coordinates of k are in the reciprocal axes of the conventional cell."], "structure": {"cell": {"a": 3.847, "b": 14.985, "c": 15.052, "alpha": 62.83, "beta": 83.24, "gamma": 82.57}, "sites": [["In", "1a", 0, 0, 0], ["In", "1a", 0.0483, 0.7154, 0.2246], ["In", "1a", 0.2321, 0.2015, 0.3478], ["In", "1a", 0.2779, 0.7511, 0.7063], ["In", "1a", 0.422, 0.9365, 0.2467], ["In", "1a", 0.6258, 0.7792, 0.9765], ["Sn", "1a", 0.3106, 0.2611, 0.0542], ["Sn", "1a", 0.3547, 0.3155, 0.7573], ["Sn", "1a", 0.4743, 0.6398, 0.4863], ["Sn", "1a", 0.5797, 0.0835, 0.7337], ["Sn", "1a", 0.7076, 0.4021, 0.4761], ["Sn", "1a", 0.7084, 0.4535, 0.1864], ["Sn", "1a", 0.7626, 0.9666, 0.5192], ["Sn", "1a", 0.8076, 0.5136, 0.8762], ["S", "1a", 0.0383, 0.2271, 0.6719], ["S", "1a", 0.0982, 0.9101, 0.8869], ["S", "1a", 0.1364, 0.6632, 0.085], ["S", "1a", 0.1677, 0.3868, 0.3275], ["S", "1a", 0.2154, 0.9433, 0.644], ["S", "1a", 0.2672, 0.4613, 0.0087], ["S", "1a", 0.3108, 0.0074, 0.3828], ["S", "1a", 0.3468, 0.5592, 0.7475], ["S", "1a", 0.4812, 0.1183, 0.8974], ["S", "1a", 0.5229, 0.8603, 0.111], ["S", "1a", 0.5657, 0.5991, 0.3274], ["S", "1a", 0.6939, 0.1511, 0.4776], ["S", "1a", 0.7328, 0.7018, 0.8451], ["S", "1a", 0.7786, 0.2632, 0.2089], ["S", "1a", 0.8265, 0.7804, 0.5764], ["S", "1a", 0.8728, 0.3306, 0.9016], ["S", "1a", 0.9109, 0.0547, 0.1401], ["S", "1a", 0.9484, 0.8056, 0.3358], ["S", "1a", 1.0098, 0.4948, 0.5538]], "relaxed_in": "r²SCAN", "starting_structure": "a calculated one from the Materials Project"}, "values": {"band_gap_eV": 0.96, "gap_type": "indirect", "valence_top_at": "near k = (−0.02, 0.34, 0.21)", "conduction_bottom_at": "near k = (0, 0.17, −0.06)", "least_direct_gap_eV": 1.0, "least_direct_gap_at": "Γ", "band_gap_with_spin_orbit_eV": 0.95, "least_direct_gap_with_spin_orbit_eV": 1.0}, "ground_state": {"method": "r²SCAN", "program": "dft", "energy_above_hull_meV_per_atom": 22, "band_gap_eV": 0.63, "band_gap_with_spin_orbit_eV": 0.63, "magnetic_order": "none"}, "notes_on_the_results": {"notes": ["At their nearest, the two edges' k-points lie 0.12 Å⁻¹ apart."]}, "run_times": {"this_property": ["HSE06 single point with band energies (33 atoms, 12 k-points, bands at 7 k-points): 75 s on 32 vCPUs (AMD EPYC).", "HSE06 single point with band energies (33 atoms, 6 k-points, bands at 2 k-points): 58 s on 16 vCPUs (AMD EPYC).", "HSE06+SOC single point with band energies (33 atoms, 6 k-points, bands at 2 k-points): 5.1 min on 32 vCPUs (AMD EPYC).", "Together these used 3.6 vCPU-hours."]}}